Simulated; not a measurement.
{"formula": "Ca2Y3Si3O13", "space_group": "P6_3/m", "property": "orbital make-up of the electronic states", "method": {"name": "r²SCAN, with Löwdin's projections of the states", "program": "our DFT code", "known_error": "In our tests on 61 crystals, our DFT code and VASP agreed within 0.05 eV on a centre and 1 point on a share nine times in ten, but another choice of orbitals often changes a share by 10 to 60% of itself, and typically moves a centre by 0.1 eV, or by 0.3 for an early metal's d and 0.7 for a metal's p."}, "notes": ["Our DFT code projects the states on free atoms' orbitals, made orthogonal by Löwdin's method, and our own script averages over energy, so counts and shares are approximate.", "A shell's centre is the mean energy of the middle 80% of its filled states, over all its element's atoms, and its marks are the means around their 10% and 90% points. Its count includes its share of the bonds, so a formally empty shell has one too.", "What a shell has below the lowest energy that is counted, as in the 2s bands of N, O and F, is left out, so its count can be short.", "Energies are from the valence-band top, and states are counted down to −12 eV. A shell may have gaps between its marks, so its centre is a mean and needn't be a level. Weight in a distant band can pull a mark far out, and the centre too.", "The shares of the highest filled and the lowest empty state are means over any states that are degenerate with them. Those within 0.3 eV can differ, since a flatter band nearby can outweigh that state.", "The rest of the states lies in shells that aren't named, such as most elements' outer s, or in no orbital, as between the atoms. Most metals' empty p shells aren't projected on, so their neighbours' counts and shares take in part of that weight.", "The empty d shell of Ca is projected on for the shares, and not for the counts.", "The d shells of Ca and Y are wide enough to take in part of the neighbours' states, so their weight in the filled states can be too high.", "The remaining notes are on the crystal's structure and ground state.", "Where the moments lie on non-metals, the gap in r²SCAN can be far narrower than a hybrid functional's.", "r²SCAN can choose the wrong magnetic order, or give one to a crystal that really has none."], "caution": "The crystal's structure or ground state is in some doubt; see the notes after the results.", "structure": {"cell": {"a": 9.392, "c": 6.848}, "sites": [["Ca", "4f", "1/3", "2/3", 0.0023], ["Y", "6h", 0.0057, 0.2567, 0.25], ["Si", "6h", 0.3873, 0.3651, 0.25], ["O", "2a", 0, 0, 0.25], ["O", "6h", 0.1755, 0.7008, 0.25], ["O", "6h", 0.5275, 0.1147, 0.25], ["O", "12i", 0.0891, 0.3277, 0.5647]], "relaxed_in": "r²SCAN", "starting_structure": "a calculated one from the Materials Project"}, "values": {"filled_shells": {"Y 4d": {"electrons_per_atom": 1.1, "centre_eV": -2.7, "lower_mark_eV": -4.7, "upper_mark_eV": -1.0}, "Si 3p": {"electrons_per_atom": 0.9, "centre_eV": -3.68, "lower_mark_eV": -4.3, "upper_mark_eV": -2.1}, "O 2p": {"electrons_per_atom": 5.1, "centre_eV": -2.12, "lower_mark_eV": -4.5, "upper_mark_eV": -0.5}}, "shares_within_0.3_eV_of_the_valence_band_top_percent": {"O 2p": 96, "Ca 3d": 1, "Y 4d": 1, "the rest": 2}, "shares_within_0.3_eV_of_the_conduction_band_bottom_percent": {"O 2p": 93, "Y 4d": 4, "Ca 3d": 1, "the rest": 2}, "shares_of_the_highest_filled_state_percent": {"O 2p": 98, "Ca 3d": 1, "the rest": 1}, "shares_of_the_lowest_empty_state_percent": {"O 2p": 94, "Y 4d": 3, "Ca 3d": 1, "the rest": 2}, "other_spins_edge_below_the_valence_band_top_eV": 0.06, "other_spins_edge_above_the_conduction_band_bottom_eV": 5.53, "top_and_bottom_have_opposite_spins": false}, "ground_state": {"method": "r²SCAN", "program": "our DFT code", "energy_above_hull_meV_per_atom": 37, "magnetic_order": "ferromagnetic", "kind_of_order_is_decided_in_this_method": false}, "notes_on_the_results": {"notes": ["The remaining notes are on the crystal's structure and ground state.", "The magnetic order is undecided, since the lowest states are too close to rank with confidence."]}, "run_times": {"this_property": ["Our DFT code, r²SCAN single point with density of states, 2 runs (42 atoms, 80 k-points, 392-point k-mesh for the density of states, spin-polarised): 1.7 to 1.8 min each on 16 vCPUs (AMD EPYC).", "Of these, the runs added for the analysis of the shells (methods run: r²SCAN) used 27 vCPU-minutes.", "Of these, the runs added for the analysis of the band edges (methods run: r²SCAN) used 29 vCPU-minutes.", "A calculation may also rest on runs that weren't added for it."]}}